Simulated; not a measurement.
{"formula": "YPd4Au5", "space_group": "C2/m", "property": "Bader charges", "method": {"name": "r²SCAN, with Bader's analysis of the density", "program": "our DFT code", "known_error": "In our tests on over 100 crystals, our DFT code's and VASP's mean charges of an element differed by 0.01 e in the median, and by about 0.3 e at most, in perchlorates, where our DFT code's match a calculation with all the electrons."}, "notes": ["Sites are numbered by element in the order of the structure's list, and are given only where an element's atoms differ by 0.05 e or more.", "A Bader charge is not an oxidation state: in a salt it's usually smaller, and in an alloy it also counts how the atoms share the space.", "Our own script averages the atoms' charges, and gives any maximum of the density on a bond between two like atoms of a non-metal or metalloid to those atoms.", "Electrons between the atoms, as in an electride, count as an atom's unless the density has a maximum there.", "The values leave out spin–orbit coupling."], "structure": {"cell": {"a": 13.392, "b": 4.655, "c": 5.704, "beta": 102.78}, "sites": [["Y", "2a", 0, 0, 0], ["Pd", "4i", 0.2074, 0, 0.3307], ["Pd", "4i", 0.3961, 0, 0.1642], ["Au", "2c", 0, 0, 0.5], ["Au", "4i", 0.2101, 0, 0.83], ["Au", "4i", 0.4008, 0, 0.656]], "relaxed_in": "r²SCAN", "starting_structure": "a calculated one from the Alexandria database"}, "values": {"mean_charges_e": {"Y": 1.84, "Pd": -0.11, "Au": -0.28}, "charges_of_unlike_sites_e": {"Pd1": -0.05, "Pd2": -0.16, "Au1": -0.33, "Au2": -0.22, "Au3": -0.33}, "mean_basin_volumes_Å3": {"Y": 13.5, "Pd": 16.4, "Au": 18.9}}, "ground_state": {"method": "r²SCAN", "program": "our DFT code", "energy_above_hull_meV_per_atom": 44, "magnetic_order": "none"}, "run_times": {"this_property": ["Our DFT code, r²SCAN single point with Bader charges (10 atoms, 588 k-points): 14 s on 16 vCPUs (AMD EPYC)."]}}